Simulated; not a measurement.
{"formula": "ZnIn2SnO6", "space_group": "R3", "property": "Seebeck coefficient against doping and temperature", "of": {"carriers": "electrons"}, "method": {"name": "Boltzmann equation at a constant relaxation time, on HSE06's bands with spin–orbit coupling, as our own script fitted them to its levels and r²SCAN's", "program": "The DFT code and BoltzTraP2 26.3.1", "known_error": "In our only tests with gaps over 1 eV in r²SCAN, on three oxides and TiCoSb, whose gaps reach 2.2 eV, it fell short of all 14 measured coefficients, typically by a third."}, "notes": ["BoltzTraP2 interpolated the bands from 215 k-points that symmetry leaves distinct, and misses further points near the edges by about 2 meV.", "Each mass is that of one parabolic band with as many electrons and the same conductivity or Seebeck coefficient.", "The values without an axis are for grains of all orientations side by side.", "While one sign of carrier conducts, the coefficient depends on how the relaxation time changes with energy, and not on its length. The second set of values has scattering in proportion to the density of states, which in doped crystals missed measurements by more, nearly always falling short, and sometimes had the wrong sign.", "The highest power factor is sought among the dopings of 10¹⁷ to 10²¹ per cm³ that give the coefficient the carriers' own sign, and leave the Fermi level within 0.5 eV of the gap.", "Doping only moves the Fermi level in the static crystal's bands, which is crude at 10²¹ per cm³. Phonon drag and polarons are left out, and whether the crystal can be so doped or so heated isn't calculated.", "The remaining notes are on the crystal's structure and ground state.", "The gap of an oxide of Zn, Cd, In or tetravalent Sn in r²SCAN is often half the real one."], "caution": "Some of these results are doubtful; see the notes after them.", "values": {"net_doping_per_cm3": [1e+18, 1e+19, 1e+20, 1e+21], "seebeck_coefficient_microvolt_per_K": {"300 K": [-301, -126, -32, null], "600 K": [-391, -202, -64, null], "900 K": [-445, -251, -93, null]}, "seebeck_coefficient_with_scattering_by_density_of_states_microvolt_per_K": {"300 K": [-253, -91, -17, null], "600 K": [-342, -158, -36, null], "900 K": [-393, -203, -56, null]}, "seebeck_coefficient_by_axis_microvolt_per_K": {"a": {"300 K": [-301, -127, -33, null], "600 K": [-391, -202, -64, null], "900 K": [-445, -252, -93, null]}, "c": {"300 K": [-301, -126, -32, null], "600 K": [-391, -202, -64, null], "900 K": [-444, -251, -93, null]}}, "conductivity_over_relaxation_time_1e18_per_ohm_m_s": {"300 K": [0.12, 1.2, 11, null], "600 K": [0.12, 1.2, 11, null], "900 K": [0.12, 1.1, 11, null]}, "conductivity_over_relaxation_time_by_axis_1e18_per_ohm_m_s": {"a": {"300 K": [0.12, 1.2, 11, null], "600 K": [0.12, 1.2, 11, null], "900 K": [0.12, 1.2, 11, null]}, "c": {"300 K": [0.12, 1.2, 11, null], "600 K": [0.12, 1.2, 11, null], "900 K": [0.11, 1.1, 10, null]}}, "fermi_level_above_the_conduction_band_bottom_eV": {"300 K": [-0.02, 0.07, 0.33, null], "600 K": [-0.1, 0.04, 0.32, null], "900 K": [-0.21, -0.01, 0.31, null]}, "conductivity_mass_in_electron_masses": {"300 K": [0.23, 0.23, 0.26, null], "600 K": [0.23, 0.24, 0.26, null], "900 K": [0.24, 0.24, 0.27, null]}, "seebeck_mass_in_electron_masses": {"300 K": [0.22, 0.22, 0.23, null], "600 K": [0.23, 0.23, 0.24, null], "900 K": [0.23, 0.23, 0.24, null]}, "highest_power_factor_over_relaxation_time_1e10_W_per_m_K2_s": {"300 K": 1.9, "600 K": 5.4, "900 K": 9.7}, "doping_at_that_power_factor_per_cm3": {"300 K": 9e+18, "600 K": 3e+19, "900 K": 5e+19}, "seebeck_coefficient_at_that_power_factor_microvolt_per_K": {"300 K": -134, "600 K": -134, "900 K": -135}, "gap_of_these_bands_eV": 2.98}, "structure": {"cell": {"a": 5.398, "c": 14.326}, "sites": [["Zn", "3a", 0, 0, 0], ["In", "3a", 0, 0, 0.2199], ["In", "3a", 0, 0, 0.7235], ["Sn", "3a", 0, 0, 0.5121], ["O", "9b", 0.012, 0.7118, 0.6112], ["O", "9b", 0.0198, 0.3137, 0.1135]], "relaxed_in": "r²SCAN", "starting_structure": "a calculated one from the Alexandria database"}, "ground_state": {"method": "r²SCAN", "program": "dft", "energy_above_hull_meV_per_atom": 40, "magnetic_order": "none"}, "notes_on_the_results": {"notes": ["The bands are r²SCAN's, corrected by a fit to HSE06's own levels at 54 k-points. Near the edges the fit misses a point that is left out of it by about 4 meV, on average.", "The bands have a gap of 2.98 eV, against a gap of 1.89 eV in r²SCAN with spin–orbit coupling.", "Within 0.3 eV of their bottom, the conduction bands have minima at Γ (one valley).", "A null Seebeck coefficient at one doping is where the Fermi level would lie over 0.5 eV beyond the gap, which wasn't calculated."]}, "run_times": {"this_property": ["r²SCAN+SOC single point with band energies, 5 runs (10 atoms, 98 k-points): from 8 s (bands at 6 k-points) to 22 s (bands at 125 k-points) on 16 vCPUs (AMD EPYC), summing to 72 s.", "Gaussian-process model of a hybrid's correction to the bands, 3 runs: 2 to 3 s each on 4 vCPUs (AMD EPYC), summing to 7 s.", "HSE06+SOC single point with band energies, 2 runs (10 atoms, 3×3×3 k-mesh, light settings): 83 s (bands at 20 k-points) and 2.3 min (bands at 28 k-points) on 16 vCPUs (AMD EPYC).", "BoltzTraP2, band interpolation and Boltzmann transport (10 atoms, 20 bands, 215 irreducible k-points): 14 s on 4 vCPUs (AMD EPYC).", "BoltzTraP2, band interpolation and search for valleys (10 atoms, 20 bands, 215 irreducible k-points): 5 s on 4 vCPUs (AMD EPYC).", "Together these used 80 vCPU-minutes."]}}